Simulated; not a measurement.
{"formula": "Li3RhNp2Se6", "space_group": "C2/m", "property": "band gap", "method": {"name": "HSE06, without phonons or spin–orbit coupling", "program": "dft", "known_error": "We have no test on such magnets, and in our tests on four magnetic dioxides of actinides HSE06 missed the measured gap by 0.3 eV on average."}, "notes": ["The least direct gap is taken within one spin.", "HSE06's band edges were sought on its k-mesh, at points where the ground state's bands lie at or near their edges, and where its own levels pointed to a narrower gap. So a place that symmetry doesn't fix is usually taken from those bands, and is only rough.", "HSE06 with spin–orbit coupling isn't set up here for magnets.", "Spin–orbit coupling, which is left out, splits a partly filled f shell, and may change this gap markedly.", "Coordinates of k are in the reciprocal axes of the conventional cell.", "The remaining notes are on the crystal's structure and ground state.", "A partly filled 5f shell has several states in r²SCAN, and a calculation can end in one that is up to 0.1 eV per atom above the lowest, with another gap and another ranking of the magnetic orders.", "The ground state's moments on neptunium are the spins alone, without the orbital moments that spin–orbit coupling brings. The real moments on neptunium, and their order, may be quite different, or they may vanish.", "r²SCAN puts the filled 5f levels of neptunium too high and the empty ones too low, so the real gap may be much wider than r²SCAN's.", "The ground state's two gaps alone don't show whether spin–orbit coupling has inverted the bands.", "r²SCAN can choose the wrong magnetic order, or give one to a crystal that really has none."], "caution": "Some of these results are doubtful; see the notes after them.", "values": {"band_gap_eV": 0.99, "gap_type": "indirect", "valence_top_at": "Γ", "conduction_bottom_at": "near k = (0.32, 0, −0.26)", "least_direct_gap_eV": 1.2, "least_direct_gap_at": "near k = (0.32, 0, −0.26)", "band_gap_with_spin_orbit_eV": null}, "structure": {"cell": {"a": 6.987, "b": 11.852, "c": 6.87, "beta": 108.67}, "sites": [["Li", "2a", 0, 0, 0], ["Li", "4g", 0, 0.3563, 0], ["Rh", "2d", 0, 0.5, 0.5], ["Np", "4h", 0, 0.1739, 0.5], ["Se", "4i", 0.2769, 0, 0.7336], ["Se", "8j", 0.2325, 0.3529, 0.7503]], "relaxed_in": "r²SCAN", "starting_structure": "a calculated one from the Alexandria database"}, "ground_state": {"method": "r²SCAN", "program": "dft", "energy_above_hull_meV_per_atom": 73, "band_gap_eV": 0.24, "band_gap_with_spin_orbit_eV": 0.05, "magnetic_order": "ferromagnetic", "kind_of_order_is_decided_in_this_method": false}, "notes_on_the_results": {"notes": ["Both edges belong to the majority spin.", "HSE06 can hold up moments and open a false gap in a compound of a 4d or 5d metal that is really a metal, as many ruthenates and molybdates are.", "The remaining notes are on the crystal's structure and ground state.", "The magnetic order is undecided, since the lowest states are too close to rank with confidence.", "The gap depends on the order: in r²SCAN and on the same k-points, another state, with opposed spins and no net moment, has a gap that is 0.09 eV wider."]}, "run_times": {"this_property": ["HSE06 single point with band energies, with its SCF unconverged, 2 runs (12 atoms, 3×3×3 k-mesh, bands at 10 k-points, spin-polarised): 57 s to 2.5 min each on 16 vCPUs (Intel Xeon).", "PBEsol+U single point, 3 runs (12 atoms, 12 k-points, spin-polarised): 11 to 73 s each on 4 vCPUs (Intel Xeon), summing to 2.4 min.", "PBEsol+U search for the lowest filling of the orbitals (12 atoms, 12 k-points, spin-polarised, light settings): 3.6 min on 4 vCPUs (Intel Xeon).", "HSE06 single point with band energies (12 atoms, 3×3×3 k-mesh, bands at 10 k-points, spin-polarised): 6.6 min on 16 vCPUs (Intel Xeon).", "Together these used 3.1 vCPU-hours."]}}